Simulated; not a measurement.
{"formula": "Y4Cu3Au", "space_group": "Pmm2", "property": "plasma frequency and Fermi velocity", "method": {"name": "r²SCAN", "program": "The DFT code and BoltzTraP2 26.3.1", "known_error": "In our tests on 28 metals, its plasma frequencies missed the measured ones by 13% in the median and were mostly too high, most of all in the magnets Fe and FeSn, at 1.7 and 2.6 times the measured."}, "notes": ["BoltzTraP2 interpolated the bands from 536 irreducible k-points. The sums over the Fermi surface are at 300 K, without spin–orbit coupling. The plasma frequency is Drude's, unscreened. All electrons are taken to have one mean free path λ, which isn't calculated. Correlations that make electrons heavier are left out."], "values": {"plasma_frequency_eV": 3.47, "rms_fermi_velocity_1e5_m_per_s": 3.57, "resistivity_times_mean_free_path_1e-16_ohm_m2": 15.7, "lowest_plasma_frequency_eV": 2.88, "highest_plasma_frequency_eV": 3.93, "resistivity_times_mean_free_path_along_best_axis_1e-16_ohm_m2": 12.5, "resistivity_times_mean_free_path_along_worst_axis_1e-16_ohm_m2": 23.3}, "structure": {"cell": {"a": 3.768, "b": 4.529, "c": 10.402}, "sites": [["Y", "1a", 0, 0, 0], ["Y", "1b", 0, 0.5, 0.2858], ["Y", "1c", 0.5, 0, 0.5042], ["Y", "1d", 0.5, 0.5, 0.7739], ["Cu", "1a", 0, 0, 0.7105], ["Cu", "1b", 0, 0.5, 0.5704], ["Cu", "1c", 0.5, 0, 0.2204], ["Au", "1d", 0.5, 0.5, 0.0636]], "relaxed_in": "r²SCAN", "starting_structure": "a calculated one from the Alexandria database"}, "ground_state": {"method": "r²SCAN", "program": "dft", "energy_above_hull_meV_per_atom": 11, "magnetic_order": "none"}, "notes_on_the_results": {"notes": ["The plasma frequency is 3.93 eV along a, 3.51 along b and 2.88 along c, with a root mean square of 3.47. On their own k-mesh, these sums have 0.80 states per eV and atom at the Fermi level.", "The resistivity times λ is 12.5 × 10⁻¹⁶ Ω m² along a, 14.7 along b and 23.3 along c, with a harmonic mean of 15.7."]}, "run_times": {"this_property": ["r²SCAN single point with band energies (8 atoms, 252 k-points, bands at 90 k-points): 29 s on 4 vCPUs (AMD EPYC).", "r²SCAN single point with band energies, 4 runs (8 atoms, 252 k-points): from 13 s (bands at 210 k-points) to 23 s (bands at 320 k-points) on 16 vCPUs (AMD EPYC), summing to 80 s.", "BoltzTraP2, band interpolation and Boltzmann transport, 3 runs (8 atoms, 8 bands): from 4 s (90 irreducible k-points) to 6 s (536 irreducible k-points) on 4 vCPUs, summing to 15 s.", "Together these used 24 vCPU-minutes."]}}